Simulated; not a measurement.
{"material": "amorphous Ge₄₀Te₅₃S₇", "nominal_atomic_percent": {"Ge": 40.0, "S": 7.0, "Te": 53.0}, "how_its_cells_were_made": "A learned potential (a NEP) cooled 6 melts of about 100 atoms (starting temperature 1200 K) at 0.7 to 2.1 K/ps, under 0.3 GPa, and another, PET-MAD, annealed them. VASP, in r²SCAN+rVV10 without spin, then relaxed each glass's atoms and volume at 0 K. The melts were cooled under a load, which was chosen to bring six trial glasses near their measured densities. So fast a quench leaves more disorder than a real glass has, and the composition may really crystallise or unmix.", "cell": "Number 4 of 6. One cell's values scatter about the glass's.", "atoms_in_the_cell": {"Ge": 40, "S": 7, "Te": 53}, "structure": {"method": "A learned potential's quench, last relaxed in r²SCAN+rVV10 by our DFT code.", "cubic_cell_side_angstrom": 14.65, "positions_angstrom": {"Ge": [[11.45, 6.18, 9.44], [14.45, 5.18, 11.04], [9.84, 10.22, 13.37], [1.86, 4.63, 1.11], [8.5, 14.6, 5.14], [9.49, 12.83, 1.16], [6.42, 12.71, 8.68], [7.86, 12.1, 4.62], [10.81, 13.59, 7.92], [3.13, 10.27, 11.29], [12.99, 6.39, 2.71], [13.63, 6.94, 6.55], [1.13, 10.91, 2.0], [4.68, 7.21, 13.16], [0.94, 14.43, 2.91], [8.16, 7.33, 0.97], [4.62, 7.26, 8.46], [6.83, 9.65, 5.74], [3.1, 3.79, 7.99], [4.42, 13.55, 10.02], [9.26, 10.98, 9.7], [3.19, 2.05, 4.3], [4.34, 4.53, 1.4], [6.16, 3.62, 14.6], [3.19, 4.02, 12.22], [12.7, 1.3, 11.58], [2.45, 11.72, 5.41], [0.08, 13.68, 9.08], [6.54, 2.76, 5.67], [0.1, 2.89, 1.41], [10.92, 9.16, 3.09], [14.34, 10.68, 13.83], [9.83, 3.11, 6.87], [12.25, 11.84, 11.12], [4.55, 0.9, 12.79], [10.07, 6.44, 6.23], [3.31, 7.56, 6.39], [9.29, 2.87, 3.36], [6.26, 10.06, 13.83], [11.25, 4.09, 13.06]], "S": [[8.37, 4.23, 5.33], [13.52, 3.28, 12.34], [4.05, 9.64, 13.58], [1.18, 12.14, 0.11], [10.67, 9.76, 11.01], [7.33, 1.4, 3.72], [2.95, 2.27, 13.62]], "Te": [[3.38, 1.42, 6.85], [7.55, 7.93, 12.92], [5.18, 11.77, 6.49], [8.98, 7.78, 4.18], [14.34, 12.17, 3.8], [13.44, 4.79, 8.53], [14.36, 1.25, 7.83], [6.71, 10.43, 10.31], [0.52, 2.3, 4.01], [13.02, 11.95, 8.17], [11.02, 0.77, 4.68], [4.63, 4.25, 3.98], [4.86, 7.04, 1.23], [5.8, 4.52, 12.13], [13.18, 9.1, 4.41], [11.83, 1.56, 9.09], [7.01, 8.32, 8.19], [3.6, 14.4, 3.13], [0.14, 0.47, 0.51], [9.87, 13.39, 10.53], [9.14, 4.94, 8.96], [9.51, 11.06, 7.12], [6.84, 12.85, 2.06], [1.5, 9.39, 6.56], [0.12, 8.75, 0.89], [10.86, 8.1, 0.61], [11.51, 8.22, 7.84], [2.39, 12.65, 8.58], [8.46, 4.56, 0.8], [3.57, 13.18, 12.47], [3.49, 10.91, 2.96], [5.46, 4.75, 8.44], [1.82, 5.95, 13.45], [1.81, 5.34, 6.34], [8.04, 1.03, 7.53], [10.69, 0.53, 1.85], [1.07, 6.24, 3.0], [12.48, 4.03, 1.33], [12.17, 5.09, 5.05], [10.45, 11.75, 3.46], [0.37, 9.93, 11.44], [14.48, 14.08, 11.67], [9.53, 3.0, 11.11], [7.28, 12.16, 12.68], [6.56, 1.07, 14.43], [5.17, 7.78, 4.66], [7.04, 10.08, 1.7], [5.28, 1.39, 10.34], [1.77, 3.07, 10.19], [12.01, 11.94, 14.02], [10.68, 1.05, 13.19], [2.88, 7.74, 10.34], [11.97, 6.64, 11.91]]}}, "density": {"method": "The volume that VASP's r²SCAN+rVV10 gave after the learned potential's quench.", "known_error": "It was about 4% under the measured density in 32 chalcogenide glasses and films.", "g_per_cm3": 5.22}, "thermal_conductivity": {"method": "Calculated by the harmonic theory of Allen and Feldman, in r²SCAN+rVV10 without spin, by our plane-wave PAW DFT code. That relaxed the cell's atoms again at its volume, to 0.003 eV/Å, and found its force constants by perturbation theory, at 300 eV and Γ. They were interpolated to 4×4×4 wavevectors, with the long-ranged forces of the Born charges. A mode's diffusivity sums its couplings to the others by the heat flux, and we gave that sum's delta function a Gaussian's standard deviation of 0.33 meV, which is four spacings of the lower half of the modes. The modes have Bose–Einstein statistics, and the structure is frozen at every temperature. Anharmonicity, the long free paths of sound waves, any electrons' heat and a film's interfaces are left out.", "known_error": "It usually reads low, and it failed its check on changes. For about 35 chalcogenide glasses and films at room temperature, it gave a median of about 0.75 of the measured value, and 0.6 to 1.15 for eight in ten. Most bulk selenides read about 0.7, as did Ge₂Sb₂Te₅, the best-measured film, while one laboratory's films and two Te-rich glasses mostly read high. It followed the changes among bulk Ge–Ga–Se glasses, but among like tellurides it did worse than assuming none. Other temperatures are unchecked, and many such glasses soften or crystallise below 600 K.", "cautions": ["Some of these results are doubtful; see the notes after them."], "at_300_k_w_per_m_k": 0.162, "along_x_y_and_z_at_300_k_w_per_m_k": [0.146, 0.172, 0.167], "by_temperature_w_per_m_k": {"100 K": 0.15, "150 K": 0.157, "200 K": 0.159, "250 K": 0.161, "300 K": 0.162, "400 K": 0.162, "500 K": 0.163, "600 K": 0.163}, "notes_on_the_results": {"cautions": ["In this cell, some interpolated modes away from Γ are imaginary, and are left out."]}}, "dielectric_response": {"method": "Perturbation theory in r²SCAN+rVV10 by our DFT code, on one shifted k-point, with the ions' part from the harmonic modes at Γ. One soft mode can dominate that part in a cell.", "known_error": "These weren't checked against measurements, and defect levels in a quenched cell's gap can inflate them. In 99 chalcogenide cells the electronic constant was a median 6% above that of a method in VASP, and the static one 9%. In this cell, the program warned that the k-points may be too few for this response.", "electronic_dielectric_constant": 17.1, "static_dielectric_constant": 45.8, "mean_born_charges_e": {"Ge": 2.39, "S": -2.47, "Te": -1.48}}, "notes_on_the_results": {"remarks": ["1 of the 6 melts showed Bragg peaks at first, and ended amorphous only when cooled again, faster."]}, "run_times": ["r²SCAN+rVV10 relaxation, perturbation theory with a field and Allen–Feldman sums in our DFT code (100 atoms): 944 s on 16 vCPUs (AMD EPYC)."]}